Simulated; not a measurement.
{"formula": "Zn4As2P", "space_group": "Fd-3m", "property": "Bader charges", "method": {"name": "r²SCAN, with Bader's analysis of the density", "program": "our DFT code", "known_error": "In our tests on over 100 crystals, our DFT code's and VASP's mean charges of an element differed by 0.01 e in the median, and by about 0.3 e at most, in perchlorates, where our DFT code's match a calculation with all the electrons."}, "notes": ["A Bader charge is not an oxidation state: in a salt it's usually smaller, and in an alloy it also counts how the atoms share the space.", "Our own script averages the atoms' charges, and gives any maximum of the density on a bond between two like atoms of a non-metal or metalloid to those atoms.", "Electrons between the atoms, as in an electride, count as an atom's unless the density has a maximum there."], "values": {"mean_charges_e": {"Zn": 0.62, "As": -0.82, "P": -0.84}, "mean_basin_volumes_Å3": {"Zn": 15.6, "As": 24.5, "P": 27.6}}, "structure": {"origin_choice": 2, "cell": {"a": 10.36}, "sites": [["Zn", "32e", 0.2459, 0.2459, 0.2459], ["As", "16c", 0, 0, 0], ["P", "8b", 0.375, 0.375, 0.375]], "relaxed_in": "r²SCAN", "starting_structure": "a calculated one from the Alexandria database"}, "ground_state": {"method": "r²SCAN", "program": "our DFT code", "energy_above_hull_meV_per_atom": 97, "magnetic_order": "none"}, "run_times": {"this_property": ["Our DFT code, r²SCAN single point with Bader charges (14 atoms, 7×7×7 k-mesh): 43 s on 4 vCPUs (Intel Xeon)."]}}